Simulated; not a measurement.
{"formula": "MgScSe2", "space_group": "P-3m1", "property": "electric field gradients and quadrupole couplings", "method": {"name": "r²SCAN", "program": "dft", "known_error": "In our tests on 74 crystals, 83 quadrupole couplings of various elements lay typically 10% from the measured ones, and within 25% four times in five, though small ones can be far off."}, "notes": ["The gradients are for atoms at rest. Vzz is the tensor's principal value of largest size. A coupling is the size of eQVzz/h, for the isotope's tabulated quadrupole moment Q (Stone, IAEA, INDC(NDS)-0833, 2021). A site's number counts its element's sites in the structure's order."], "caution": "Some of these results are doubtful; see the notes after them.", "values": {"sites": {"Mg1": {"Vzz_1e21_V_per_m2": -0.03}, "Mg2": {"Vzz_1e21_V_per_m2": 0.01}, "Sc1": {"Vzz_1e21_V_per_m2": 0.04}, "Sc2": {"Vzz_1e21_V_per_m2": -0.14, "asymmetry": 0.0, "Vzz_axis": "along c", "isotope": "45Sc", "quadrupole_coupling_size_MHz": 0.739, "highest_NQR_line_MHz": 0.158}, "Se1": {"Vzz_1e21_V_per_m2": 0.66, "asymmetry": 0.0}, "Se2": {"Vzz_1e21_V_per_m2": -0.1, "asymmetry": 0.0}, "Se3": {"Vzz_1e21_V_per_m2": 0.87, "asymmetry": 0.0}}}, "structure": {"cell": {"a": 3.854, "c": 19.072}, "sites": [["Mg", "1a", 0, 0, 0], ["Mg", "2d", "1/3", "2/3", 0.166], ["Sc", "1b", 0, 0, 0.5], ["Sc", "2d", "1/3", "2/3", 0.6619], ["Se", "2c", 0, 0, 0.2488], ["Se", "2d", "1/3", "2/3", 0.4177], ["Se", "2d", "1/3", "2/3", 0.9169]], "relaxed_in": "r²SCAN", "starting_structure": "a calculated one from the Alexandria database"}, "ground_state": {"method": "r²SCAN", "program": "dft", "energy_above_hull_meV_per_atom": 38, "magnetic_order": "none"}, "notes_on_the_results": {"notes": ["At Mg1, Mg2, Se1, Se2 and Se3, a coarser mesh of k-points may change the gradient by up to a quarter, or by 0.04 × 10²¹ V/m² where it is small.", "At Mg1 the asymmetry comes out as 0.00, and 25Mg's coupling and highest NQR line as 0.157 and 0.047 MHz. Only Vzz is given as a value, and it shows only that the gradient is near zero, since in a metal so small a one may be mostly the k-mesh's noise.", "At Mg2 the asymmetry comes out as 0.00, and 25Mg's coupling and highest NQR line as 0.042 and 0.013 MHz. Only Vzz is given as a value, and it shows only that the gradient is near zero, since in a metal so small a one may be mostly the k-mesh's noise.", "At Sc1 the asymmetry comes out as 0.00, with Vzz along c, and 45Sc's coupling and highest NQR line as 0.199 and 0.043 MHz. Only Vzz is given as a value, and it shows only that the gradient is near zero, since in a metal so small a one may be mostly the k-mesh's noise."]}, "run_times": {"this_property": ["r²SCAN single point with electric field gradients (12 atoms, 972 k-points): 12 s on 16 vCPUs (AMD EPYC).", "r²SCAN single point with electric field gradients (12 atoms, 441 k-points): 29 s on 4 vCPUs (AMD EPYC).", "Together these used 5.1 vCPU-minutes."]}}